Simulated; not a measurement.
{"formula": "CaCo2Zn", "space_group": "R3m", "property": "orbital make-up of the electronic states", "method": {"name": "r²SCAN, with Löwdin's projections of the states", "program": "our DFT code", "known_error": "In our tests on 61 crystals, our DFT code and VASP agreed within 0.05 eV on a centre and 1 point on a share nine times in ten, but another choice of orbitals often changes a share by 10 to 60% of itself, and typically moves a centre by 0.1 eV, or by 0.3 for an early metal's d and 0.7 for a metal's p."}, "notes": ["Our DFT code projects the states on free atoms' orbitals, made orthogonal by Löwdin's method, and our own script averages over energy, so counts and shares are approximate.", "A shell's centre is the mean energy of the middle 80% of its filled states, over all its element's atoms, and its marks are the means around their 10% and 90% points. Its count includes its share of the bonds, so a formally empty shell has one too.", "In our tests against measurement (in arXiv:1505.05245 and arXiv:2007.11150), r²SCAN put the d states of Zn and Cd 1.6 to 3.2 eV too high.", "Energies are from the Fermi level, and states are counted down to −12 eV, or −17 for Zn 3d. A shell may have gaps between its marks, so its centre is a mean and needn't be a level. Weight in a distant band can pull a mark far out, and the centre too.", "Densities of states are of both spins, and are converged to about 5%, except beside narrow peaks and in dips. Those at the Fermi level are averaged over about 0.1 eV, so beside a steep edge they take in its tail.", "The rest of the states lies in shells that aren't named, such as most elements' outer s, or in no orbital, as between the atoms. Most metals' empty p shells aren't projected on, so their neighbours' counts and shares take in part of that weight.", "The empty d shell of Ca is projected on for the shares, and not for the counts.", "The d shell of Ca is wide enough to take in part of the neighbours' states, so its weight at the Fermi level can be too high.", "The remaining notes are on the crystal's structure and ground state.", "r²SCAN puts the magnetic metals Cr, Fe and Co too low in energy beside many of their compounds, so one that has been made can seem unstable, most of all where that element is among its competing phases.", "r²SCAN can give a metal moments that are too large, or that the real one lacks, and can choose the wrong order."], "values": {"filled_shells": {"Co 3d": {"electrons_per_atom": 8.0, "centre_eV": -2.08, "lower_mark_eV": -3.6, "upper_mark_eV": -0.7}, "Zn 3d": {"electrons_per_atom": 10.0, "centre_eV": -7.34, "lower_mark_eV": -7.5, "upper_mark_eV": -7.2}}, "states_at_the_fermi_level_per_eV_per_atom": 0.47, "mean_states_per_eV_per_atom_in_ranges_from_the_fermi_level": {"−1.5 to 0 eV": 1.11, "−0.3 to 0 eV": 0.61, "0 to 0.3 eV": 0.36, "0 to 1.5 eV": 0.68}, "shares_at_the_fermi_level_percent": {"Co 3d": 53, "Ca 3d": 13, "Zn 3d": 1, "the rest": 32}, "states_at_the_fermi_level_per_eV_per_atom_of_its_element": {"Ca 3d": 0.25, "Co 3d": 0.5, "Zn 3d": 0.015}}, "structure": {"cell": {"a": 4.02, "c": 15.408}, "sites": [["Ca", "3a", 0, 0, 0], ["Co", "3a", 0, 0, 0.1928], ["Co", "3a", 0, 0, 0.5199], ["Zn", "3a", 0, 0, 0.805]], "relaxed_in": "r²SCAN", "starting_structure": "a calculated one from the Alexandria database"}, "ground_state": {"method": "r²SCAN", "program": "our DFT code", "energy_above_hull_meV_per_atom": 110, "magnetic_order": "ferromagnetic"}, "notes_on_the_results": {"notes": ["Within 1.5 eV of the Fermi level the density of states, per eV and atom and averaged over about 0.1 eV, is highest (1.78) at the lower end of that range. Within 1.5 eV of the Fermi level it is lowest (0.29) at +0.30 eV."]}, "run_times": {"this_property": ["Our DFT code, r²SCAN single point with density of states, 2 runs (4 atoms, 11×11×11 k-mesh, 19×19×19 k-mesh for the density of states, spin-polarised): 37 to 55 s each on 16 vCPUs.", "Of these, the runs added for the analysis of the shells (methods run: r²SCAN) used 15 vCPU-minutes.", "Of these, the runs added for the analysis of the Fermi level (methods run: r²SCAN) used 9.9 vCPU-minutes.", "A calculation may also rest on runs that weren't added for it."]}}